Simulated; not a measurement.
{"formula": "MgTi3N4", "space_group": "Cmmm", "property": "Bader charges", "method": {"name": "r²SCAN, with Bader's analysis of the density", "program": "our DFT code", "known_error": "In our tests on over 100 crystals, our DFT code's and VASP's mean charges of an element differed by 0.01 e in the median, and by about 0.3 e at most, in perchlorates, where our DFT code's match a calculation with all the electrons."}, "notes": ["A Bader charge is not an oxidation state: in a salt it's usually smaller, and in an alloy it also counts how the atoms share the space.", "Our own script averages the atoms' charges, and gives any maximum of the density on a bond between two like atoms of a non-metal or metalloid to those atoms.", "Electrons between the atoms, as in an electride, count as an atom's unless the density has a maximum there."], "values": {"mean_charges_e": {"Mg": 1.72, "Ti": 1.92, "N": -1.87}, "mean_basin_volumes_Å3": {"Mg": 4.3, "Ti": 7.6, "N": 12.3}}, "structure": {"cell": {"a": 6.01, "b": 8.48, "c": 2.995}, "sites": [["Mg", "2a", 0, 0, 0], ["Ti", "2b", 0.5, 0, 0], ["Ti", "4f", 0.25, 0.25, 0.5], ["N", "4h", 0.2583, 0, 0.5], ["N", "4i", 0, 0.2521, 0]], "relaxed_in": "r²SCAN", "starting_structure": "a calculated one from the Alexandria database"}, "ground_state": {"method": "r²SCAN", "program": "our DFT code", "energy_above_hull_meV_per_atom": 0, "magnetic_order": "none"}, "run_times": {"this_property": ["Our DFT code, r²SCAN single point with Bader charges (8 atoms, 1,056 k-points): 16 s on 4 vCPUs (AMD EPYC)."]}}